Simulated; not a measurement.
{"formula": "Sr2SnSe3", "space_group": "Immm", "property": "refractive index and optical absorption", "method": {"name": "r²SCAN+rVV10 by independent particles, moved to HSE06's gap, without excitons, local fields, phonons or spin–orbit coupling", "program": "dft", "known_error": "In our tests on 54 crystals with direct gaps over 1.2 eV, it missed the refractive index measured below the gap by 3% on average, while Abbe numbers were about a quarter too high, and absorption near the edge was often only half the measured."}, "notes": ["The onsets share the error of HSE06's gap. In our tests on 150 semiconductors to which it gave 1 to 4 eV, HSE06 missed the measured gap by 0.3 eV on average, and was up to about 1 eV too narrow in ionic ones.", "Coordinates of k are in the reciprocal axes of the conventional cell.", "The remaining notes are on the crystal's structure and ground state.", "The gap in r²SCAN+rVV10 is typically 20 to 30% too narrow, by our tests."], "values": {"refractive_index_at_long_wavelengths": 2.83, "electronic_permittivity": 8.09, "refractive_index_at_589_nm": 4.03, "refractive_index_at_589_nm_by_polarisation": {"along a": 2.95, "along b": 6.23, "along c": 2.91}, "birefringence_at_long_wavelengths": 0.569, "birefringence_at_589_nm": 3.321, "abbe_number": null, "onset_of_direct_absorption_at_1_per_μm_eV": 1.94, "onset_above_band_gap_eV": 0.11, "onset_of_direct_absorption_at_10_per_μm_eV": 1.98, "direct_absorption_at_589_nm_per_μm": 32, "efficiency_of_an_ideal_solar_cell_0.5_μm_thick_by_direct_absorption_percent": 22.5}, "structure": {"cell": {"a": 4.367, "b": 6.161, "c": 13.13}, "sites": [["Sr", "4i", 0, 0, 0.3341], ["Sn", "2a", 0, 0, 0], ["Se", "2d", 0.5, 0, 0.5], ["Se", "4j", 0.5, 0, 0.1638]], "relaxed_in": "r²SCAN+rVV10", "starting_structure": "a calculated one from the Alexandria database"}, "ground_state": {"method": "r²SCAN+rVV10", "program": "dft", "energy_above_hull_meV_per_atom": 38, "magnetic_order": "none"}, "notes_on_the_results": {"notes": ["Every transition is moved up by 0.30 eV, which makes the least direct gap 1.94 eV, as in HSE06. The band gap in HSE06 is 1.82 eV, and without phonons nothing is absorbed between the two.", "The transition across r²SCAN+rVV10's least direct gap, at the zone-boundary point k = (0.5, 0.5, 0), is allowed: its Kane energy 2|p|²/m is 6.54 eV, as a mean over polarisations (0.29 along a, 19 along b and 0.00 along c).", "Some polarisation reaches 1 per μm at 1.94 eV, and at 2.12 eV all of them do, a spread of 0.18 eV. By axis, it is first reached at 2.12 eV along a, 1.94 eV along b and 2.04 eV along c.", "Up to 9 eV, the mean ε₂, smoothed, has peaks of 12 at 2.1 eV and 15 at 4.9 eV.", "Light of 589 nm lies above the direct gap, so the index there is the real part of a complex one, which we haven't tested and which can change fast with the wavelength. The mean index doesn't rise from 656 nm to 486, where it is 3.73 and 2.61, so it has no Abbe number.", "The mean indices, the absorption, its onsets and the efficiency are from n and k averaged over the three principal polarisations, whose permittivities are the eigenvalues of the complex tensor. The electronic permittivity is the mean of those eigenvalues in the static limit, and so needn't be the mean index squared. At 589 nm the three polarisations have indices of 2.91, 2.95 and 6.23, and coefficients 4πk/λ of 1.6, 0.86 and 93 per μm. Where the polarisations differ much, a real film or powder can be far from their mean, depending on its grains' size and orientation.", "Sunlight (AM1.5G) offers 19.0 mA/cm² above the band gap of 1.82 eV, of which a film 500 nm thick on a mirror, with no reflection at its front, absorbs 16.1 by direct transitions. With only the radiative loss of a perfect absorber with that gap, a film's efficiency would be 22.5%."]}, "run_times": {"this_property": ["HSE06 single point with band energies (6 atoms, 48 k-points, bands at 6 k-points): 18 s on 16 vCPUs (AMD EPYC).", "r²SCAN+rVV10 single point with independent-particle optics, 2 runs (6 atoms, 120 k-points): 16 s (1 k-point for the optics, 22 empty bands) and 7.6 min (42 empty bands) on 4 vCPUs (AMD EPYC).", "Together these used 36 vCPU-minutes."]}}